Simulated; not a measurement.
{"formula": "La2Pd3Ga5", "space_group": "Ibam", "property": "plasma frequency and Fermi velocity", "method": {"name": "r²SCAN", "program": "The DFT code and BoltzTraP2 26.3.1", "known_error": "In our tests on 28 metals, its plasma frequencies missed the measured ones by 13% in the median and were mostly too high, most of all in the magnets Fe and FeSn, at 1.7 and 2.6 times the measured."}, "notes": ["BoltzTraP2 interpolated the bands from 1976 irreducible k-points. The sums over the Fermi surface are at 300 K, without spin–orbit coupling. The plasma frequency is Drude's, unscreened. All electrons are taken to have one mean free path λ, which isn't calculated. Correlations that make electrons heavier are left out."], "values": {"plasma_frequency_eV": 2.77, "rms_fermi_velocity_1e5_m_per_s": 3.15, "resistivity_times_mean_free_path_1e-16_ohm_m2": 22.7, "lowest_plasma_frequency_eV": 2.36, "highest_plasma_frequency_eV": 3.34, "resistivity_times_mean_free_path_along_best_axis_1e-16_ohm_m2": 15.7, "resistivity_times_mean_free_path_along_worst_axis_1e-16_ohm_m2": 29.4}, "structure": {"cell": {"a": 10.416, "b": 12.782, "c": 5.871}, "sites": [["La", "8j", 0.2265, 0.3658, 0], ["Pd", "4a", 0, 0, 0.25], ["Pd", "8j", 0.1023, 0.6405, 0], ["Ga", "4b", 0.5, 0, 0.25], ["Ga", "8g", 0, 0.2151, 0.25], ["Ga", "8j", 0.1567, 0.1022, 0]], "relaxed_in": "r²SCAN", "starting_structure": "a calculated one from the Alexandria database"}, "ground_state": {"method": "r²SCAN", "program": "dft", "energy_above_hull_meV_per_atom": 0, "magnetic_order": "none"}, "notes_on_the_results": {"notes": ["The plasma frequency is 3.34 eV along c, 2.52 along a and 2.36 along b, with a root mean square of 2.77. On their own k-mesh, these sums have 0.58 states per eV and atom at the Fermi level.", "The resistivity times λ is 15.7 × 10⁻¹⁶ Ω m² along c, 28.7 along a and 29.4 along b, with a harmonic mean of 22.7."]}, "run_times": {"this_property": ["r²SCAN single point with band energies, 11 runs (20 atoms, 135 k-points): from 23 s (bands at 51 k-points) to 3.0 min (bands at 659 k-points) on 16 vCPUs, summing to 20 min.", "BoltzTraP2, band interpolation and Boltzmann transport, 5 runs (20 atoms): from 4 s (8 bands, 51 irreducible k-points) to 25 s (9 bands, 1,976 irreducible k-points) on 4 vCPUs (AMD EPYC), summing to 43 s.", "Together these used 5.4 vCPU-hours."]}}